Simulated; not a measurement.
{"reaction": "W(OEt)6 + NH3 → W(NH2)(OEt)5 + EtOH", "what": "Exchange of OEt in hexaethoxotungsten with NH3, in the gas", "ligands": {"OEt": "ethoxo", "NH2": "amido"}, "about": "Each species is calculated as one uncharged molecule in vacuum, in its lowest form found, whatever its form in a real solid, liquid or vapour. Molecules are chosen to fill series, and some have never been made.", "series": ["Exchange of X in WX6 with NH3, in the gas"], "method": {"program": "The DFT code, in Gaussian basis sets, with all electrons and scalar relativity (X2C).", "structures": "Shapes, conformers and spins were searched with the learned potential OrbMol-v2. The lowest few of each spin were then relaxed in PBE0-D3(BJ), which also gave the harmonic vibrations. That used x2c-TZVPPall on C and H, and the energies' basis on other atoms.", "energies": "Single points on those structures, each with a search for lower electronic states, in x2c-TZVPPall (quadruple zeta from K on) with added diffuse functions, and with no counterpoise correction. Open shells are unrestricted, and so is a singlet where that lowers it. Each species has the spin that is lowest in ωB97M-V, which is the main method. ωB97M(2) is a double hybrid.", "thermal_terms": "An ideal gas at 1 bar, of rigid rotors with PBE0-D3(BJ)'s unscaled harmonic vibrations. The entropy of modes under about 100 cm⁻¹ is damped by Grimme's formula. Only one conformer counts, so entropies and free energies of floppy molecules are rough. All the methods share these terms, and the spin–orbit shift.", "charges_and_bond_orders": "Intrinsic charges and spin populations come from the DFT code's own form of intrinsic atomic orbitals, and bond orders are Wiberg–Mayer indices in similar orbitals.", "spin_orbit_coupling": "Its shift is that of self-consistent two-component PBE0, in a triple-zeta basis with spin–orbit core potentials on heavy atoms. A light degenerate radical has its first-order lowering instead, and a free F, Cl or Br atom has its hydride's shift plus that lowering (an atom's from the DFT code's built-in PBE atom)."}, "check_against_measurements": "This reaction counts as unchecked, as the check had too few cases like it. On 30 measured exchange enthalpies (nearly all the mean, per ligand, of replacing all of a centre's halides, methyls or hydrides with HF or water), ωB97M-V is off by a mean of 5 kJ/mol (11%), and passes the marks that were set beforehand.", "check_of_the_search": "Of 139 random reactions that were searched again, with 2.5 times the effort and other random starts, 0 of 263 species and 2 of 32 saddles came out over 4 kJ/mol lower. The largest fall in a barrier was 41 kJ/mol (13%). The reaction enthalpies moved by a mean of 0.1 kJ/mol (0.04%). That leaves out 1 whose repeat hadn't ended.", "products_less_reactants": {"enthalpy_at_298_K_kJ_per_mol": {"ωB97M-V": 52.3, "PBE0-D3(BJ)": 46.7, "r²SCAN-D4": 53.1, "ωB97M(2)": 52.7}, "agreement": "The 4 values agree on its sign. They span 6 kJ/mol, or 12% of ωB97M-V's.", "its_parts_kJ_per_mol": {"ωB97M-V electronic energy": 52.4, "spin–orbit shift": -0.2, "PBE0-D3(BJ) zero-point energy": 3.2, "heating to 298 K": -3.1}, "PBE0-D3(BJ)_entropy_at_298_K_J_per_mol_K": 35, "ωB97M-V_Gibbs_energy_at_1_bar_kJ_per_mol": {"298 K": 42, "500 K": 33, "700 K": 24}, "D3(BJ)_dispersion's_part_of_PBE0's_value_kJ_per_mol": 12.4}, "barrier": {"path": "One step, in the reactant's spin, in which one molecule of the co-reactant binds to the centre, and passes a hydrogen to the leaving ligand's donor atom. No other mechanism was searched, and one may be faster. Any complex of the two reactants isn't calculated here. Where a Lewis acid meets a base such as NH3 or H2O, the barrier from their complex can be higher by 100 kJ/mol or more.", "search": "It's the lowest found in 48 tries with the learned potential OrbMol-v2, refined in PBE0-D3(BJ). Only the potential's own saddle, which lies close by, was followed downhill to both sides.", "check_against_measurements": "This kind of step is unchecked, as the check had no such case. A check on 9 measured activation energies (of β-hydride elimination from alkyls of B, Al and Ga, and of the decay of SiH4, Si2H6 and GeH4) missed its marks, as only 5 gave a saddle in PBE0. With ωB97M-V added for such saddles, 9 of the same cases give one, and ωB97M-V is off by a mean of 10 kJ/mol (6.3%), and most on Si2H6, whose saddle lies under its products. Its changes between like molecules are 83% off, and too few are clear for a verdict.", "from_the_separate_reactants_to_the_saddle_without_tunnelling": {"enthalpy_at_298_K_kJ_per_mol": {"ωB97M-V": 102.9, "PBE0-D3(BJ)": 101.4, "r²SCAN-D4": 98.7, "ωB97M(2)": 103.3}, "agreement": "The 4 values agree on its sign. They span 5 kJ/mol, or 4% of ωB97M-V's.", "its_parts_kJ_per_mol": {"ωB97M-V electronic energy": 107.1, "spin–orbit shift": -0.3, "PBE0-D3(BJ) zero-point energy": 2.6, "heating to 298 K": -6.5}, "PBE0-D3(BJ)_entropy_at_298_K_J_per_mol_K": -173, "ωB97M-V_Gibbs_energy_at_1_bar_kJ_per_mol": {"298 K": 155, "500 K": 189, "700 K": 222}, "D3(BJ)_dispersion's_part_of_PBE0's_value_kJ_per_mol": -14.8}, "saddle_in_PBE0-D3(BJ)": {"imaginary_wavenumber_cm⁻¹": 311, "breaking": [{"bond": "N–H", "length_Å": 1.363, "order": 0.37}, {"bond": "W–O", "length_Å": 2.425, "order": 0.28}], "forming": [{"bond": "O–H", "length_Å": 1.1, "order": 0.48}, {"bond": "W–N", "length_Å": 2.179, "order": 0.57}], "moving_hydrogen's_intrinsic_charge_e": 0.34, "centre's_intrinsic_charge_e": 2.0, "atoms_Å": "W 0.000 0.000 0.000; C -2.068 -2.574 3.367; C -1.954 -1.563 2.246; O -0.718 -1.685 1.590; H -2.004 -3.593 2.980; H -3.021 -2.464 3.889; H -1.262 -2.435 4.091; H -2.035 -0.546 2.642; H -2.776 -1.695 1.531; C -3.024 2.313 -0.694; C -2.798 1.159 0.256; O -1.839 0.275 -0.263; H -2.098 2.865 -0.854; H -3.379 1.954 -1.662; H -3.771 2.995 -0.282; H -3.726 0.599 0.409; H -2.452 1.518 1.231; C 2.770 -2.806 0.731; C 2.259 -1.604 1.492; O 1.588 -0.729 0.629; H 1.939 -3.380 0.320; H 3.337 -3.456 1.400; H 3.422 -2.498 -0.088; H 1.575 -1.913 2.285; H 3.089 -1.052 1.943; C -0.112 1.785 3.899; C 0.440 0.794 2.900; O -0.280 0.871 1.707; H -0.037 2.804 3.518; H -1.164 1.574 4.104; H 0.439 1.726 4.840; H 0.381 -0.224 3.305; H 1.503 1.003 2.714; C 2.889 0.603 -2.246; C 1.428 0.690 -2.637; O 0.617 -0.107 -1.824; H 3.236 -0.431 -2.270; H 3.499 1.187 -2.939; H 3.040 0.992 -1.238; H 1.094 1.730 -2.600; H 1.293 0.329 -3.663; C 0.977 4.120 -0.557; C 0.605 2.964 0.342; O 0.518 1.798 -0.432; H 1.935 3.938 -1.047; H 1.057 5.042 0.024; H 0.221 4.266 -1.331; H -0.345 3.157 0.850; H 1.360 2.836 1.127; N -0.590 -1.969 -0.724; H -0.786 -2.179 0.609; H -1.403 -1.864 -1.314; H 0.144 -2.380 -1.283"}}, "rates": {"method": "Transition-state theory for this one path, with no tunnelling or recrossing, for a free precursor molecule in 100 Pa of the co-reactant. It's capped where the step or its reverse would outrun the collisions of hard spheres 5 Å across. Where the two bind by over about 90 kJ/mol, most of the precursor can be held as their complex, and reacts more slowly than this. It's the forward rate alone, in the high-pressure limit, so a small molecule at a reactor's pressure can be far slower, and a surface far faster. The rates aren't checked against measurements, and an error of 10 kJ/mol changes one 8-fold at 300 °C. The methods share their entropies, whose error can be tenfold too, and isn't in the spread.", "200 °C": {"log10_of_the_rate_per_s": {"ωB97M-V": -10.4, "PBE0-D3(BJ)": -10.2, "r²SCAN-D4": -9.9, "ωB97M(2)": -10.4}, "spread_across_methods_in_powers_of_ten": 0.5, "in_ωB97M-V": {"set_by": "the saddle", "ΔH_kJ_per_mol": 103, "log10_of_the_prefactor_of_exp(−ΔH/RT)_per_s": 1.0}}, "300 °C": {"log10_of_the_rate_per_s": {"ωB97M-V": -8.3, "PBE0-D3(BJ)": -8.1, "r²SCAN-D4": -7.9, "ωB97M(2)": -8.3}, "spread_across_methods_in_powers_of_ten": 0.4, "in_ωB97M-V": {"set_by": "the saddle", "ΔH_kJ_per_mol": 103, "log10_of_the_prefactor_of_exp(−ΔH/RT)_per_s": 1.1}}, "400 °C": {"log10_of_the_rate_per_s": {"ωB97M-V": -6.8, "PBE0-D3(BJ)": -6.6, "r²SCAN-D4": -6.4, "ωB97M(2)": -6.8}, "spread_across_methods_in_powers_of_ten": 0.4, "in_ωB97M-V": {"set_by": "the saddle", "ΔH_kJ_per_mol": 104, "log10_of_the_prefactor_of_exp(−ΔH/RT)_per_s": 1.3}}}, "species": [{"species": "W(OEt)6", "name": "hexaethoxotungsten", "formula": "C12H30O6W", "spin": "singlet", "starts_relaxed": {"by the learned potential": 88, "by DFT, until clearly higher": 2}, "in_PBE0-D3(BJ)": {"bonds_to_the_centre": [{"ligand": "OEt", "count": 1, "distances_Å": {"W–O": 1.907}, "bond_order": 0.83, "relaxed_force_constant_N_per_m": 306, "ligand's_intrinsic_charge_e": -0.35}, {"ligand": "OEt", "count": 2, "distances_Å": {"W–O": 1.924}, "bond_order": 0.79, "relaxed_force_constant_N_per_m": 279, "ligand's_intrinsic_charge_e": -0.39}, {"ligand": "OEt", "count": 3, "distances_Å": {"W–O": 1.873}, "bond_order": 0.91, "relaxed_force_constant_N_per_m": 378, "ligand's_intrinsic_charge_e": -0.29}], "angles_degrees": {"O–W–O": [82, 84, 85, 87, 88, 93, 94, 95, 97, 170, 171]}, "centre's_charge_e": {"intrinsic": 2.01, "Bader": 3.23}, "dipole_moment_D": 1.43, "highest_filled_level_eV": -7.31, "orbital_gap_eV": 5.92, "zero_point_energy_kJ_per_mol": 1112.5, "entropy_at_298_K_J_per_mol_K": 744, "strongest_harmonic_infrared_bands_[cm⁻¹,km/mol]": [[573, 397], [1100, 260], [1143, 771], [1159, 381], [1174, 414]], "atoms_Å": "W 0.000 0.000 0.000; C -2.656 -2.718 -0.005; C -2.132 -1.867 1.130; O -0.807 -1.478 0.895; H -2.674 -2.142 -0.931; H -3.671 -3.055 0.214; H -2.024 -3.595 -0.154; H -2.160 -2.426 2.072; H -2.762 -0.979 1.248; C -2.544 2.741 -1.158; C -2.499 1.748 -0.016; O -1.786 0.602 -0.386; H -1.536 3.057 -1.430; H -3.013 2.296 -2.038; H -3.118 3.625 -0.870; H -3.517 1.452 0.264; H -2.031 2.211 0.861; C 2.674 -1.182 2.571; C 2.098 -1.819 1.324; O 1.607 -0.852 0.445; H 3.487 -0.501 2.317; H 3.064 -1.952 3.240; H 1.907 -0.619 3.104; H 2.867 -2.395 0.799; H 1.277 -2.499 1.580; C -0.350 1.702 3.912; C -0.786 0.715 2.854; O -0.131 0.990 1.651; H 0.729 1.641 4.070; H -0.590 2.722 3.609; H -0.850 1.496 4.861; H -1.873 0.775 2.711; H -0.569 -0.313 3.170; C -0.298 0.493 -3.784; C -0.840 -0.595 -2.883; O -0.063 -0.723 -1.728; H 0.731 0.278 -4.075; H -0.907 0.567 -4.687; H -0.316 1.454 -3.271; H -1.868 -0.361 -2.582; H -0.841 -1.561 -3.397; C 2.616 2.652 0.608; C 1.269 2.797 -0.063; O 0.836 1.577 -0.591; H 2.544 1.962 1.449; H 2.955 3.622 0.980; H 3.359 2.269 -0.093; H 1.321 3.519 -0.885; H 0.526 3.150 0.660"}}, {"species": "NH3", "name": "ammonia", "formula": "H3N", "smiles": "N", "spin": "singlet"}, {"species": "W(NH2)(OEt)5", "name": "amidopentaethoxotungsten", "formula": "C10H27NO5W", "spin": "singlet", "starts_relaxed": {"by the learned potential": 72, "by DFT, until clearly higher": 2}, "in_PBE0-D3(BJ)": {"bonds_to_the_centre": [{"ligand": "NH2", "count": 1, "distances_Å": {"W–N": 1.982}, "bond_order": 0.96, "relaxed_force_constant_N_per_m": 340, "ligand's_intrinsic_charge_e": -0.28}, {"ligand": "OEt", "count": 1, "distances_Å": {"W–O": 1.918}, "bond_order": 0.8, "relaxed_force_constant_N_per_m": 293, "ligand's_intrinsic_charge_e": -0.37}, {"ligand": "OEt", "count": 1, "distances_Å": {"W–O": 1.875}, "bond_order": 0.92, "relaxed_force_constant_N_per_m": 365, "ligand's_intrinsic_charge_e": -0.29}, {"ligand": "OEt", "count": 3, "distances_Å": {"W–O": 1.904}, "bond_order": 0.83, "relaxed_force_constant_N_per_m": 317, "ligand's_intrinsic_charge_e": -0.34}], "angles_degrees": {"N–W–O": [82, 84, 92, 99, 174], "O–W–O": [82, 86, 87, 93, 96, 99, 163, 168]}, "centre's_charge_e": {"intrinsic": 1.96, "Bader": 3.16}, "dipole_moment_D": 1.44, "highest_filled_level_eV": -7.07, "orbital_gap_eV": 5.8, "zero_point_energy_kJ_per_mol": 995.9, "entropy_at_298_K_J_per_mol_K": 701, "strongest_harmonic_infrared_bands_[cm⁻¹,km/mol]": [[569, 275], [596, 246], [1143, 744], [1156, 312], [1174, 388]], "atoms_Å": "W 0.000 0.000 0.000; N -1.230 -0.141 1.547; H -1.532 0.656 2.085; H -1.787 -0.953 1.763; C 3.934 -0.861 1.445; C 2.836 -1.016 0.419; O 1.654 -0.426 0.872; H 4.857 -1.323 1.089; H 3.653 -1.333 2.388; H 4.131 0.195 1.639; H 2.661 -2.080 0.209; H 3.120 -0.552 -0.533; C 2.170 3.115 0.995; C 1.028 2.346 1.621; O 0.242 1.751 0.624; H 1.794 3.887 0.323; H 2.774 3.591 1.771; H 2.808 2.440 0.422; H 0.391 3.015 2.209; H 1.415 1.566 2.285; C 0.818 -1.341 -3.499; C 0.779 0.080 -2.979; O 1.019 0.116 -1.605; H 0.641 -1.355 -4.577; H 0.050 -1.944 -3.012; H 1.789 -1.799 -3.303; H -0.200 0.530 -3.178; H 1.541 0.692 -3.475; C -3.262 -1.025 -1.794; C -2.823 0.268 -1.139; O -1.432 0.405 -1.184; H -2.944 -1.053 -2.837; H -4.349 -1.117 -1.761; H -2.821 -1.880 -1.280; H -3.263 1.125 -1.662; H -3.159 0.300 -0.095; C 0.305 -4.173 -0.001; C -0.082 -2.934 0.774; O -0.313 -1.869 -0.100; H 1.221 -4.000 -0.568; H 0.473 -5.010 0.681; H -0.482 -4.451 -0.702; H -0.995 -3.129 1.353; H 0.700 -2.656 1.490"}}, {"species": "EtOH", "name": "ethanol", "formula": "C2H6O", "smiles": "CCO", "spin": "singlet"}], "run_times": ["search over shapes, conformers and spins, with the learned potential OrbMol-v2, 4 runs (4 to 49 atoms): 11 to 2,010 s each on 4 vCPUs (AMD EPYC, Intel Xeon).", "PBE0-D3(BJ) relaxations and vibrations, in the DFT code (49 atoms): 1,234 s on 32 vCPUs (AMD EPYC).", "single points in four functionals, with PBE0's charges and bond orders, in the DFT code, 2 runs (49 to 53 atoms): 357 to 444 s each on 32 vCPUs (AMD EPYC).", "PBE0-D3(BJ) relaxations and vibrations, in the DFT code, 2 runs (4 to 9 atoms): 7 to 13 s each on 4 vCPUs (AMD EPYC).", "single points in four functionals, with PBE0's charges and bond orders, in the DFT code, 2 runs (4 to 9 atoms): 15 to 28 s each on 4 vCPUs (AMD EPYC).", "PBE0-D3(BJ) relaxations and vibrations, in the DFT code (44 atoms): 4,389 s on 16 vCPUs (AMD EPYC).", "single points in four functionals, with PBE0's charges and bond orders, in the DFT code (44 atoms): 475 s on 16 vCPUs (AMD EPYC).", "PBE0 single points without and with spin–orbit coupling, in the DFT code, 3 runs (44 to 53 atoms): 47 to 87 s each on 16 vCPUs (AMD EPYC).", "PBE0 single points without and with spin–orbit coupling, in the DFT code, 2 runs (4 to 9 atoms): 3 to 4 s each on 4 vCPUs (AMD EPYC).", "search for the saddle point, with the learned potential OrbMol-v2 (53 atoms): 3,050 s on 4 vCPUs (Intel Xeon).", "PBE0-D3(BJ) saddle search and vibrations, in the DFT code (53 atoms): 939 s on 32 vCPUs (AMD EPYC)."]}